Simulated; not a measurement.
{"fragment": "AlI4", "formula": "AlI4", "face": "Al₃Sc(111)", "about": "Part of a network of reactions for the thermal atomic layer deposition of Al3Sc on itself. The slab was cut from the crystal at rev-vdW-DF2's lattice (a = 4.094 Å), and is 7.3 Å thick, with its lowest 50% of atoms held and Al and Sc outermost. In rev-vdW-DF2 it had the lowest surface energy of 9 endings of 5 low-index faces that aren't polar, each in its smallest cell, at chemical potentials midway between those of the film's equilibria with its two neighbouring solids. In rev-vdW-DF2's tests of this slab with Cl, CO and an adatom, a finer k-mesh than the energies' moved an energy of adsorption by up to 0.03 eV (2.3%), a wider cell (where the site was the same) by 0.04 eV (2.8%), and more held layers by 0.11 eV (7.6%), where the percentages are of those energies' mean size.", "method": "Plane-wave PAW DFT. rev-vdW-DF2 made the structures and vibrations, from starts that learned potentials proposed, and r²SCAN+rVV10, optB88-vdW and RPBE are single points on those structures. optB88-vdW is close kin to rev-vdW-DF2, so their agreement shows little, and RPBE has no dispersion, so it binds large fragments too weakly. A star marks what is adsorbed. Each fragment is alone in its cell on a clean face, where a film that grows is crowded and rough. Energies are electronic, with no zero-point energy unless they say so. The slab is Al48Sc16, with its lowest 32 atoms held, in a cell of 1.16 nm² by 27.5 Å, with a dipole correction. Its k-mesh is 2×2 shifted for structures and 3×3 shifted for energies, which are extrapolated from a Gaussian smearing of 0.2 eV. Each energy had a search for lower electronic states. rev-vdW-DF2's also tested for a magnet, and the other methods have spin only where it found one. Free molecules and solids were relaxed in rev-vdW-DF2 too, in cells and meshes of their own, and each method has one cutoff for them and the slab. Atoms count as bonded within 1.22 times the sum of their covalent radii plus 0.1 Å, and hollows of different stacking aren't told apart. Wavenumbers are with the slab held still, so by the reduced mass the stretch of a bond to one of its atoms is too low, by up to about half where that atom is much the lighter.", "search": "The learned potential PET-MAD relaxed 112 starts, which were made by docking it at random sites. It then tried 96 changes to the lowest. Another learned potential relaxed 144 more starts. DFT relaxed 5 of the proposed structures.", "known_errors": ["Against 9 binding energies of H, O and small molecules on Ru, Rh and Ir, derived from measurements, the mean absolute error was 0.33 eV (29% of the mean size) in rev-vdW-DF2, 0.49 (43%) in r²SCAN+rVV10, 0.33 (29%) in optB88-vdW and 0.29 (25%) in RPBE. In rev-vdW-DF2, all of them were too strong. RPBE's error is mostly that of NH₃ and two alkanes, which it binds too weakly or not at all. In rev-vdW-DF2, 7 differences between them of over 0.2 eV (0.61 on average) were 25% off, and 100% had the right sign. So rev-vdW-DF2 missed our pass mark (0.2 eV and 25%, with differences under 50% off and 85% right in sign). Trends between faces are barely tested. No measured case had a halogen, a precursor or a large ligand, or was on Mo or a compound.", "In all 26 whole reactions that were checked against tabulated enthalpies (of metal halides, carbonyls and RuO₄), all four methods put the way from the gaseous precursor to the film too far uphill, by a mean 1.6 to 1.9 eV a molecule (47% to 57% of the mean size). Their spread doesn't show this error, and how it's shared among the steps is unknown.", "A random 75 early fragments were searched again, about three times as hard and from another seed. In rev-vdW-DF2 that found a state over 0.1 eV lower (3% of a mean formation energy) in 6 of them, by at most 0.8 eV. The larger ones among them had had about 50 to 65 starts on PET-MAD, where later ones have 112."], "first_starts_that_became_something_else_on_PET-MAD": {"AlI3* + I*": 72, "AlI2* + 2 I*": 24}, "formation_energy_eV": {"reaction": "Al(solid) + 4 HI(g) → AlI4* + 2 H2(g)", "rev-vdW-DF2": -6.13, "r²SCAN+rVV10": -6.33, "optB88-vdW": -6.52, "RPBE": -4.62, "range": "1.90 eV, 32% of their mean size (0.39 eV without RPBE)", "signs": "agree"}, "in_rev-vdW-DF2": {"bonded": "I to 1 Sc (×3)", "bonds_to_the_slab_Å": {"I2–Sc(s)": [3.08], "I3–Sc(s)": [3.08], "I4–Sc(s)": [3.08]}, "own_bonds_Å": {"Al1–I2": 2.63, "Al1–I3": 2.62, "Al1–I4": 2.62, "Al1–I5": 2.5}, "bader_charge_e": -0.72, "bader_charges_e": {"Al1": 2.03, "I2": -0.69, "I3": -0.69, "I4": -0.69, "I5": -0.68}, "work_function_eV": {"clean": 4.43, "with_it": 4.86}, "d_band_centre_of_the_bonded_atoms_when_clean_eV": 1.95, "largest_move_of_a_slab_atom_Å": 0.19, "wavenumbers_cm-1": "14 14 17 29 29 50 51 52 83 83 83 123 277 280 360", "poses_and_their_eV_above_it_on_the_structures_mesh": [["I to 1 Sc (×3)", 0.0], ["I to 1 Sc (×3)", 0.03]], "structure_Å": "Al1 0.00 0.00 3.67; I2 2.17 -1.25 2.90; I3 0.02 2.51 2.91; I4 -2.17 -1.27 2.91; I5 0.01 -0.01 6.17; Sc(s) 2.89 -1.67 -0.07; Sc(s) 0.02 3.30 -0.07; Sc(s) -2.85 -1.67 -0.07"}, "doubts": ["Some of these results are doubtful; see the notes after them."], "notes_on_the_results": {"doubts": ["In DFT 3 of its 5 starts didn't stay whole, and the lowest of those became AlI2* + 2 I*, so this minimum may be a high and short-lived one, whose energy is no guide to how strongly the face binds it."]}, "run_times": ["a search for a fragment's poses with the learned potential PET-MAD (69 atoms): 589 s on 16 vCPUs (AMD EPYC).", "relaxations with a learned potential, and not DFT (69 atoms): 19 s on one shared H100.", "rev-vdW-DF2 relaxation of a slab, 6 runs (64 to 69 atoms): 17 to 159 s each on 16 vCPUs (AMD EPYC).", "rev-vdW-DF2 single point on a slab, with a search for lower electronic states, 3 runs (64 to 69 atoms): 16 to 315 s each on 16 vCPUs (AMD EPYC, Intel Xeon).", "r²SCAN+rVV10 single point on a slab, with a search for lower electronic states, 2 runs (64 to 69 atoms): 87 to 110 s each on 16 vCPUs (AMD EPYC).", "optB88-vdW single point on a slab, with a search for lower electronic states, 2 runs (64 to 69 atoms): 23 to 39 s each on 16 vCPUs (AMD EPYC).", "RPBE single point on a slab, with a search for lower electronic states, 2 runs (64 to 69 atoms): 19 to 35 s each on 16 vCPUs (AMD EPYC).", "rev-vdW-DF2 force constants of an adsorbate by finite differences in the DFT code (69 atoms): 349 s on 16 vCPUs (AMD EPYC)."]}